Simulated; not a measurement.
{"formula": "ZrSnS3", "space_group": "Pnma", "property": "the electronic and static permittivities, Born charges and optical vibrations at Γ", "method": {"name": "the dielectric response, starting from the crystal as relaxed in B3LYP", "program": "our DFT code", "run_in": "B3LYP", "as_run": ["Our DFT code calculated the response to a field and the vibrations at Γ by perturbation theory in B3LYP, for the relaxed crystal. The force constants come from a coarser k-mesh than usual, and are corrected by the change that r²SCAN shows between the two."], "by_quantity": ["birefringence: B3LYP, of the electrons alone, at long wavelengths; in size", "refractive index: B3LYP, of the electrons alone, at long wavelengths"], "in_general": "Perturbation theory gives the electronic permittivity and, except in most magnets, the Born charges. Where it can't take the ground state's functional, another stands in. Harmonic vibrations give the ions' part. Against measurements, r²SCAN's electronic permittivity was typically 5% off (HSE06's 2%), at worst 31% high or 66% low, and the top frequency 3%. Across 120 crystals, r²SCAN's static permittivity was typically 4% off below 20, and 21% above. Our DFT code gives the electrons' response and force constants. A repeat uses VASP. Our own scripts take slopes where runs give only forces or Berry phases, impose symmetry and sum rules, find the modes, and apply Gonze and Lee's formulas.", "caveats": ["Those differ slightly, which adds to the error of any difference between the runs, and can by itself fail a check."]}, "notes": ["Our DFT code calculated the response to a field and the vibrations at Γ by perturbation theory in B3LYP, for the relaxed crystal. The force constants come from a coarser k-mesh than usual, and are corrected by the change that r²SCAN shows between the two."], "caution": "Some of these results are doubtful; see the notes after them.", "values": {"electronic_permittivity": 5.77, "static_permittivity": 19.6, "refractive_index": 2.402, "birefringence": 0.486, "lowest_optical_vibration_at_Γ_in_cm⁻¹": 16, "highest_vibration_at_Γ_without_the_longitudinal_shift_in_cm⁻¹": 324, "highest_vibration_at_Γ_with_the_longitudinal_shift_in_cm⁻¹": 330}, "structure": {"cell": {"a": 10.031, "b": 3.802, "c": 15.041}, "sites": [["Zr", "4c", 0.1477, 0.25, 0.05], ["Sn", "4c", 0.0826, 0.25, 0.6645], ["S", "4c", 0.016, 0.25, 0.9011], ["S", "4c", 0.1928, 0.25, 0.5017], ["S", "4c", 0.2499, 0.25, 0.2069]], "relaxed_in": "B3LYP", "starting_structure": "a measured one from the Crystallography Open Database"}, "notes_on_the_results": {"notes": ["Electronic permittivity ε∞, with the ions held: 5.39 along a, 7.15 along b and 4.78 along c, with a mean of 5.77. Well below the gap and above the vibrations, the mean gives a refractive index of 2.402, and the birefringence is 0.486.", "Born charges in e, as means over directions: Zr +4.58 (principal values +1.92, +4.92 and +6.91), Sn +2.16 (principal values +1.41, +2.34 and +2.73), S1 −2.53 (principal values −3.38, −2.65 and −1.57), S2 −2.27 (principal values −3.58, −2.04 and −1.19), S3 −1.94 (principal values −2.68, −2.14 and −1.00).", "Static permittivity, with the ions free and the cell held: 11.1 along a, 36.9 along b and 10.7 along c, with a mean of 19.6. Of the 13.8 that the ions add to the mean, 7.38 comes from the vibration at 144 cm⁻¹ (kinetic energy 73% S and 20% Zr) and 2.17 from that at 66 cm⁻¹ (50% Zr and 43% Sn). The lowest vibration that adds 0.1 or more is at 19 cm⁻¹ (38% Sn, 32% Zr and 30% S), and adds 0.53. The polar vibrations' mean frequency, weighted by what each adds and taken over inverse squares, is 55 cm⁻¹.", "Optical vibrations at Γ, without the longitudinal shift, run from 16 to 324 cm⁻¹, and number 57. The lowest one's kinetic energy is 39% Sn, 31% Zr and 31% S, and the highest one's 62% S and 34% Zr. With the field that a long polar wave brings, the highest frequency in any direction is 330 cm⁻¹.", "The lowest frequency is too near zero to tell whether the crystal would distort, since for such a vibration a real one under 20 cm⁻¹ can't be told from an imaginary one."], "on_the_method": {"caveats": ["The lowest frequency is too near zero to tell whether the crystal would distort, since for such a vibration a real one under 20 cm⁻¹ can't be told from an imaginary one.", "Its layers, chains or molecules are all but unbound in this functional, so its volume probably depends on where the relaxation stopped."]}}, "run_times": {"this_calculation": ["Our DFT code, B3LYP DFPT Γ-point phonons with their ground state (20 atoms, 10 k-points): 18 min on 32 vCPUs (AMD EPYC).", "Our DFT code, r²SCAN DFPT Γ-point phonons with their ground state, 2 runs (20 atoms): 33 s (10 k-points) and 56 s (36 k-points) on 16 vCPUs.", "Our DFT code, B3LYP single point (20 atoms, 8 k-points): 18 s on 16 vCPUs (AMD EPYC).", "Our DFT code, B3LYP DFPT permittivity and Born charges with their ground state, 2 runs (20 atoms): 6.3 min (8 k-points) and 4.1 h (32 k-points) on 32 vCPUs (AMD EPYC).", "Our DFT code, r²SCAN DFPT permittivity and Born charges with their ground state (20 atoms, 8 k-points): 44 s on 16 vCPUs (AMD EPYC).", "Our DFT code, r²SCAN DFPT permittivity and Born charges with their ground state (20 atoms, 36 k-points, further k-points of its own for the field's response): 39 s on 16 vCPUs (AMD EPYC).", "Together these used 145 vCPU-hours."]}}